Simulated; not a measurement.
{"formula": "CaAl2", "space_group": "Fd-3m", "property": "relaxed structure and ground state", "method": {"name": "revPBE", "program": "dft", "in_general": "The crystal is relaxed with density functional theory in a plane-wave PAW code, using revPBE, a GGA functional, with spin. DFT starts from a learned potential's guess (PET-MAD or PET-OMat) where that lies near the starting structure, and from the starting structure too where the guess goes far. A few collinear magnetic orders are tried wherever a moment survives, and the relaxation keeps the starting symmetry unless such an order lowers it. All this is at 0 K, for perfectly ordered crystals, without zero-point energy, spin–orbit coupling, a Hubbard U or long-range dispersion forces."}, "structure": {"origin_choice": 2, "cell": {"a": 8.075}, "sites": [["Ca", "8a", 0.125, 0.125, 0.125], ["Al", "16d", 0.5, 0.5, 0.5]], "relaxed_in": "revPBE", "starting_structure": "a measured one from the Crystallography Open Database", "before_relaxation": {"space_group": "Fd-3m", "origin_choice": 2, "cell": {"a": 8.02}, "sites": [["Ca", "8a", 0.125, 0.125, 0.125], ["Al", "16d", 0.5, 0.5, 0.5]]}}, "values": {"volume_Å3_per_atom": 21.94, "density_g_per_cm3": 2.37, "formation_energy_eV_per_atom": -0.313, "band_gap_eV": 0.0, "magnetic_order": "none"}, "measured": ["Measured at an unlisted temperature: a = 8.020 Å (Zeitschrift für Kristallographie 100, 540, 1939; COD 1010450). Cells that old were often given in kX units, and so may be 0.2% too short. The relaxed volume is 2.1% larger."], "notes_on_the_results": {"notes": ["Relaxed CaAl₂: space group Fd-3m, 6 atoms in the primitive cell, 21.94 Å³ per atom, 2.37 g/cm³", "Neighbours: Ca has 12 Al at 3.35 Å and 4 Ca at 3.50 Å. Al has 6 Al at 2.85 Å and 6 Ca at 3.35 Å [icosahedron].", "Formation energy: −0.313 eV per atom, from fcc Ca (space group Fm-3m) and fcc Al (space group Fm-3m).", "Magnetism: no moments. No lower state came from starting with parallel or opposed spins.", "Band gap (revPBE): none, so it is a metal. The density of states at the Fermi level, averaged over about 0.1 eV, is 0.45 per eV per atom."]}, "run_times": {"this_calculation": ["revPBE single point, 9 runs: from 1 s (6 atoms, 6×6×6 k-mesh, light settings) to 6 s (12 atoms, 108 k-points, spin-polarised, light settings) on 4 vCPUs, summing to 30 s.", "revPBE relaxation (6 atoms, 7×7×7 k-mesh, 4 steps): 8 s on 4 vCPUs (AMD EPYC).", "revPBE single point with band energies (6 atoms, 7×7×7 k-mesh, bands at 72 k-points): 2 s on 4 vCPUs (AMD EPYC).", "Together these used 2.7 vCPU-minutes."]}}